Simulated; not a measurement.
{"formula": "AgBiSnS4", "space_group": "Imma", "property": "band gap under pressure", "method": {"name": "r²SCAN+rVV10, from cells of slightly less and more volume with the shape and atoms relaxed, at 0 K", "program": "dft", "known_error": "In our tests of r²SCAN on nine mostly stiff crystals without moments, the gap's dE/d ln V was on average 1.0 eV from the measured one and its dE/dP 7 meV per GPa, though a soft crystal's error per GPa can be many times that."}, "notes": ["The slopes leave out spin–orbit coupling, which can change them.", "The remaining notes are on the crystal's structure and ground state.", "r²SCAN+rVV10 puts Cu's and Ag's filled d levels too high, so such a compound's gap is typically 0.6 to 1.1 eV too narrow, and can close."], "caution": "Some of these results are doubtful; see the notes after them.", "structure": {"cell": {"a": 7.722, "b": 7.891, "c": 11.138}, "sites": [["Ag", "4e", 0, 0.25, 0.6272], ["Bi", "4a", 0, 0, 0], ["Sn", "4c", 0.25, 0.25, 0.25], ["S", "8h", 0, 0.0242, 0.2522], ["S", "8i", 0.2527, 0.25, 0.0222]], "relaxed_in": "r²SCAN+rVV10", "starting_structure": "a calculated one from the Alexandria database"}, "values": {"gap_slope_with_pressure_meV_per_GPa": -10.9, "gap_slope_with_log_volume_eV": 0.69, "least_direct_gap_slope_with_log_volume_eV": -0.8, "hydrostatic_bulk_modulus_GPa": 63.4}, "ground_state": {"method": "r²SCAN+rVV10", "program": "dft", "energy_above_hull_meV_per_atom": 26, "band_gap_eV": 0.38, "band_gap_with_spin_orbit_eV": 0.35, "magnetic_order": "none"}, "notes_on_the_results": {"notes": ["With 1% less and more volume (steps of 0.01 in ln V), and the shape and atoms relaxed, the pressure changes by +0.65 and −0.62 GPa, which is a bulk modulus of 63.4 GPa. Each 1% of volume changes a by 0.37%, b by 0.36% and c by 0.27%.", "The r²SCAN+rVV10 gap changes by −7 meV when squeezed and by +7 meV when stretched, so dE/d ln V is 0.69 eV and dE/dP is −10.9 meV per GPa.", "The least direct gap changes by +8 meV when squeezed and by −8 meV when stretched, so its dE/d ln V is −0.80 eV and its dE/dP is 12.6 meV per GPa.", "A slope of under 1 eV in the volume is within the method's error, so even its sign is unsure."]}, "run_times": {"this_property": ["r²SCAN+rVV10 relaxation in a fixed cell, 6 runs (14 atoms, 5×5×5 k-mesh): from 11 s (1 step) to 21 s (4 steps) on 16 vCPUs (AMD EPYC), summing to 93 s.", "r²SCAN+rVV10 single point with band energies, 3 runs (14 atoms, 72 k-points, bands at 38 k-points): 8 to 11 s each on 16 vCPUs (AMD EPYC), summing to 29 s.", "Together these used 33 vCPU-minutes."]}}